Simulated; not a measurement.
{"property": "core-level binding energies and their shifts (XPS)", "surface": "bare Si₀.₅Ge₀.₅(100), with buckled dimers (p(2×2))", "species": "O2 (oxygen), after a reaction on the surface. It is split into O (bonded to the surface's Si) and O (bonded to the surface's Ge and Si). Within the adsorbate 1 O–O bond opened. Within the slab 1 Ge–Si bond opened.", "structure_from": "r²SCAN+rVV10 in our DFT code relaxed it, after a search with a learned potential. That search was for the whole adsorbate and met this product on the way, so other products may lie lower, and the barrier to it wasn't calculated. In that functional it lies at -7.37 eV from the clean slab and the free adsorbate.", "series": ["Core levels of the products of the adsorption of light diatomic gases on bare Si₀.₅Ge₀.₅(100), with buckled dimers (p(2×2)), changing the molecule", "Core levels of the products of the adsorption of oxidants on bare Si₀.₅Ge₀.₅(100), with buckled dimers (p(2×2)), changing the oxidant", "Core levels of the products of the adsorption of O2 on the bare (100) faces of group IV, changing the crystal", "Core levels of the products of the adsorption of O2 on Si₀.₅Ge₀.₅(100), changing how the surface is ended"], "slab": "The slab was cut from the bulk crystal, with 7 atomic layers and an H-capped back. The lowest 2 layers and their H are held. Here its cell has 28 Si, 28 Ge, 16 H and 2 O in all, on 1.22 nm², which makes 0.82 of the added species per nm². The alloy is one random arrangement, with each layer half Ge and every dimer Si–Ge, whereas Ge gathers at a real face.", "definition": "A binding energy is the energy that takes one electron out of that atom's core shell, with the other electrons relaxed and the nuclei held, as in the main line of an X-ray photoelectron spectrum (XPS). It counts from the clean face's vacuum level, with the substrate's own lines held where they are on the clean face, as spectra are aligned in practice. A measured spectrum counts from the sample's Fermi level, and so lies several eV lower, so it's the distances between the lines here, the substrate's included, that compare with one. A shift is this line less the other, so that a positive one is a higher binding energy. Its initial-state part is the change in the depth of the shell's Kohn–Sham level without a hole, and its final-state part is the rest, which is negative where the hole is better screened. Satellites, multiplets and vibrations are left out.", "method": "Plane-wave PAW DFT in VASP 6.6.1, in r²SCAN, HSE06 and PBEsol, all on that one structure, with a cutoff of 450 eV, real-space projectors, Gaussian smearing of 0.05 eV, a shifted 2×2 mesh, and the Coulomb kernel cut off across the vacuum. The PAW files are Si_GW, Ge_d, H and O. Each energy is the difference of two self-consistent total energies, with and without the hole (ΔSCF). The hole is spherical and has no spin, and the rest of the core is frozen. The runs have no spin. The electron leaves the slab. Our own classical correction turns the thin slab, with a hole in every cell, into a thick solid with one hole. It treats the hole as a charge in a layered dielectric (after Komsa and Pasquarello, Phys. Rev. Lett. 110, 095505, 2013), whose permittivity is the slab's own answer to a field in r²SCAN. With a hole the bands' fillings are held, with few or no empty bands, so VASP's warnings of too few bands and of their order are expected. The energy is minimised until a step gains under 3 meV, or for at most 16 steps (twice, if those still gain over 30), in PBEsol from the ground state's orbitals, and then in each other functional from the last one's. That aims at the state which grows out of the ground state, though where the hole pulls an empty level down, electrons can drift into it. Ge's 3d shell is in the valence, so a hole in its 3p shell stands in for one in 3d. HSE06 took one point of that mesh, plus r²SCAN's change from there to the whole mesh. Charges are Bader's, from critic2, and count the hole's own. They're only a rough guide to a shift, since a hole makes its atom's basin swell, and the border between two atoms of one element moves easily. So a species' gain of Bader electrons overstates what the hole draws from the slab, most of all where its atom is bonded to the surface. A bond here is a distance within about 0.4 Å of the sum of two covalent radii.", "scale": "The calculation gives only differences, so each functional is made to match one measured line of each element, which no shift depends on: O 1s at 539.9 eV in H2O gas (as given by Ozaki et al., 2016); Si 2p3/2 at 107.1 eV in SiH4 gas (our estimate from the 107.3 eV that Ozaki et al., 2016 give for Si 2p, which we take for the doublet's centre); Ge 3d5/2 at 36.85 eV in GeH4 gas (our estimate from the unresolved doublet's 36.9 eV in Perry and Jolly, 1973, on a later calibration).", "known_errors": "Our lab check was on bare and ended faces of Si, Ge, diamond and SiC, small organic molecules on Si and Ge, and bare III–V faces. r²SCAN missed 31 measured shifts between two lines of one element in one sample by 0.12 eV on average, or 25% of their mean size (HSE06 by 0.12 eV and PBEsol by 0.14 eV), and by 0.6 at most, and had the right sign in 24 of the 25 of 0.2 eV or more. It missed 6 distances between lines of unlike elements by 0.17 eV on average, or 0.06% (HSE06 by 0.16 eV and PBEsol by 0.24 eV), and by 0.3 at most. In a change of those from one species or surface to another it missed by 0.23 eV, or 25% of the changes' mean size. That met our own marks. On the molecules by which we chose the PAW files, r²SCAN's shifts differed on average from those of all-electron PySCF, whose whole core relaxes, by 0.03 eV for O (2%; 8 molecules; 0.05 eV in the final-state part alone), 0.18 eV for Si (7%; 6 molecules; 0.11 eV in the final-state part alone) and 0.04 eV for Ge (1%; 5 molecules; 0.10 eV in the final-state part alone). In tests on a few insulators and semiconductors, a line moved by 0.03 eV on average and 0.16 at most with the holes twice as far apart, at the same coverage (21 holes, in PBEsol); by 0.03 eV on average and 0.10 at most with a thicker slab (9 holes, in PBEsol); by 0.01 eV on average and 0.08 at most with a finer k-mesh (15 holes, in PBEsol); by 0.03 eV on average and 0.13 at most with a cutoff of 600 eV and exact projectors (9 holes, in r²SCAN). Between our thin slabs of one compound, the distance of the substrate's own lines from each other varies by up to about 0.4 eV (0.7 in SrTiO₃). No shift of a surface species from a free molecule was checked against measurements, and such a one also has the error of the face's vacuum level. The lines are for this coverage, and include the field of the species in the other cells. In three PBEsol tests outside metals, a quarter of the coverage moved a line by 0.14 to 0.37 eV, or 14 to 27% of the species' change to the vacuum level. A line also depends on its structure: bonds 0.02 Å shorter moved one molecule's Hf 4f by 0.22 eV.", "substrate": {"about": "Its own lines are of a hole on one atom near the clean slab's middle, which is only 4 Å under its outermost atoms, moved by their initial-state shifts to the mean of that element's atoms there.", "binding_energy_eV": {"Si 2p3/2": {"r²SCAN": 104.21, "HSE06": 104.23, "PBEsol": 104.29}, "Ge 3d5/2": {"r²SCAN": 33.92, "HSE06": 33.94, "PBEsol": 33.93}}, "standard_deviation_of_those_atoms'_levels_in_r²SCAN_eV": {"Si": 0.13, "Ge": 0.08}, "electronic_permittivity_in_the_slab's_middle_in_r²SCAN": 15.0, "change_of_the_vacuum_level_from_the_clean_face's_in_r²SCAN_eV": 0.2}, "lines": [{"line": "O 1s", "atom": "O1", "which_is": "O, bonded to 2 Si and Ge of the surface", "atoms_like_it_with_itself": 1, "bond_lengths_ang": {"surface Si": [1.73, 1.8], "surface Ge": [1.91]}, "height_over_the_clean_face's_outermost_heavy_atom_ang": -2.1, "binding_energy_eV": {"r²SCAN": 536.59, "HSE06": 536.48, "PBEsol": 536.58}, "shifts": [{"from": "free H2O's O bonded to 2 H", "eV": {"r²SCAN": -3.31, "HSE06": -3.42, "PBEsol": -3.32}, "initial-state_part_in_r²SCAN_eV": 1.47, "final-state_part_in_r²SCAN_eV": -4.78}], "in_r²SCAN": {"bader_charge_without_and_with_the_hole_e": [-1.58, -0.99], "species'_gain_of_bader_electrons_with_the_hole": 0.39, "correction_for_the_hole's_images_already_included_eV": 2.13}}, {"line": "O 1s", "atom": "O2", "which_is": "O, bonded to 2 Si of the surface", "atoms_like_it_with_itself": 1, "bond_lengths_ang": {"surface Si": [1.68, 1.68]}, "height_over_the_clean_face's_outermost_heavy_atom_ang": -0.1, "binding_energy_eV": {"r²SCAN": 535.81, "HSE06": 535.69, "PBEsol": 535.82}, "shifts": [{"from": "free H2O's O bonded to 2 H", "eV": {"r²SCAN": -4.09, "HSE06": -4.21, "PBEsol": -4.08}, "initial-state_part_in_r²SCAN_eV": 0.27, "final-state_part_in_r²SCAN_eV": -4.36}], "in_r²SCAN": {"bader_charge_without_and_with_the_hole_e": [-1.6, -0.94], "species'_gain_of_bader_electrons_with_the_hole": 0.36, "correction_for_the_hole's_images_already_included_eV": 2.21}}, {"line": "Si 2p3/2", "atom": "Si3", "which_is": "surface Si bonded to 2 Ge, and to 2 O of the species", "atoms_like_it_with_itself": 1, "bond_lengths_ang": {"Ge": [2.4, 2.42], "species O": [1.68, 1.73]}, "height_over_the_clean_face's_outermost_heavy_atom_ang": -1.2, "binding_energy_eV": {"r²SCAN": 105.74, "HSE06": 105.74, "PBEsol": 105.66}, "shifts": [{"from": "the substrate's own line", "eV": {"r²SCAN": 1.53, "HSE06": 1.52, "PBEsol": 1.37}, "initial-state_part_in_r²SCAN_eV": 1.03, "final-state_part_in_r²SCAN_eV": 0.5}], "in_r²SCAN": {"bader_charge_without_and_with_the_hole_e": [1.58, 1.16], "correction_for_the_hole's_images_already_included_eV": 2.14}}, {"line": "Ge 3d5/2", "atom": "Ge4", "which_is": "surface Ge bonded to Si and 2 Ge, and to O of the species", "atoms_like_it_with_itself": 1, "bond_lengths_ang": {"Si": [2.37], "Ge": [2.45, 2.47], "species O": [1.91]}, "height_over_the_clean_face's_outermost_heavy_atom_ang": -3.3, "binding_energy_eV": {"r²SCAN": 34.54, "HSE06": 34.58, "PBEsol": 34.48}, "shifts": [{"from": "the substrate's own line", "eV": {"r²SCAN": 0.62, "HSE06": 0.65, "PBEsol": 0.56}, "initial-state_part_in_r²SCAN_eV": 0.54, "final-state_part_in_r²SCAN_eV": 0.08}], "in_r²SCAN": {"bader_charge_without_and_with_the_hole_e": [0.28, 0.0], "correction_for_the_hole's_images_already_included_eV": 2.1}}, {"line": "Si 2p3/2", "atom": "Si5", "which_is": "surface Si bonded to Si and Ge, and to 2 O of the species", "atoms_like_it_with_itself": 1, "bond_lengths_ang": {"Si": [2.34], "Ge": [2.49], "species O": [1.68, 1.8]}, "height_over_the_clean_face's_outermost_heavy_atom_ang": -0.8, "binding_energy_eV": {"r²SCAN": 105.6, "HSE06": 105.61, "PBEsol": 105.54}, "shifts": [{"from": "the substrate's own line", "eV": {"r²SCAN": 1.39, "HSE06": 1.39, "PBEsol": 1.24}, "initial-state_part_in_r²SCAN_eV": 0.85, "final-state_part_in_r²SCAN_eV": 0.54}], "in_r²SCAN": {"bader_charge_without_and_with_the_hole_e": [1.29, 0.84], "correction_for_the_hole's_images_already_included_eV": 2.16}}], "agreement_of_the_functionals": {"shifts_whose_sign_they_agree_on": 5, "shifts_whose_sign_they_disagree_on": 0, "their_mean_span": "0.13 eV, or 6% of the shifts' mean size"}, "clean_face's_top_atoms'_binding_energies_in_r²SCAN_eV": ["Ge bonded to Si and 2 Ge, 0.0 Å deep: 33.40", "Si bonded to 3 Ge, 0.9 Å deep: 104.36", "Ge bonded to 2 Si and Ge, 0.0 Å deep: 33.38", "Ge bonded to 3 Si, 0.1 Å deep: 33.32", "Si bonded to Si and 2 Ge, 0.9 Å deep: 104.31", "Si bonded to 2 Si and Ge, 0.9 Å deep: 104.28", "Ge bonded to Si and 3 Ge, 1.5 Å deep: 33.81", "Si bonded to Si and 3 Ge, 1.6 Å deep: 104.17"], "structure": {"about": "In Å, with z along the outward normal. The atoms with lines are numbered, and the rest of the species and the slab's nearest atoms follow.", "cell_ang": [[11.067, 0.0, 0.0], [0.0, 11.067, 0.0], [0.0, 0.0, 20.0]], "atoms": ["O1 0.00 0.00 0.00", "O2 -0.56 0.98 2.04", "Si3 -1.47 0.14 0.91", "Ge4 0.58 -1.41 -1.15", "Si5 0.93 0.85 1.28", "Si 1.79 2.84 0.39", "Si 1.80 0.15 -2.47", "Ge -2.20 -1.88 1.98", "Ge -2.59 1.53 -0.73", "Ge -1.15 -2.61 -2.42", "Ge 1.79 -2.53 0.68", "Ge 2.69 -0.68 2.15", "Si -0.43 -3.24 1.14", "Si 3.07 1.53 -1.08", "Si 4.29 0.16 0.45"]}, "run_times": ["the ground state of a slab in VASP, in PBEsol and then r²SCAN, with its answer to a field (74 atoms): 863 s on 16 vCPUs (AMD EPYC).", "the ground state of a slab in VASP, in PBEsol and then r²SCAN and then HSE06 (74 atoms): 1,064 s on 16 vCPUs (Intel Xeon).", "a core hole of a slab in VASP, in PBEsol and then r²SCAN, 5 runs (74 atoms): 311 to 401 s each on 16 vCPUs (AMD EPYC, Intel Xeon).", "a core hole of a slab in VASP, in PBEsol and then r²SCAN and then HSE06, 5 runs (74 atoms): 554 to 803 s each on 16 vCPUs (AMD EPYC, Intel Xeon)."]}